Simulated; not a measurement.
{"formula": "Cs3Na3MnCl8", "space_group": "R-3m", "property": "magnetic ground state among collinear orders", "method": {"name": "r²SCAN+U+rVV10 (U = 1.7 eV on Mn)", "program": "dft", "known_error": "On oxides and halides with a U in our tests, it told rightly whether a magnet has a net moment or is an antiferromagnet in 158 of 184, missed measured ordered moments by 0.3 μB on average, and gave an order to 10 of 11 that really have none. Its competing phases and elements may have used any of our builds. Put on one zero, their energies agreed within 0.13 meV per atom in nine of ten, but about one magnetic run in fifty ended in another state."}, "notes": ["The moments are spins alone, and a site's is that within a sphere whose radius is about 0.4 of its atom's shortest bond.", "In our tests on five chlorides and bromides, the gap in r²SCAN with a U was up to 1.5 eV too narrow."], "caution": "Some of these results are doubtful; see the notes after them.", "values": {"magnetic_order": "ferromagnetic", "kind_of_order_is_decided_in_this_method": false, "net_moment_μB_per_formula_unit": 5.0, "magnetisation_T": 0.13, "site_moments_μB": {"Mn": 4.54}, "list_of_orders": [{"order": "spins opposed in 2/3 of the Mn–Mn pairs at 8.19 Å and 2/3 at 9.15 Å", "energy_meV_per_magnetic_atom": -0.2}, {"order": "spins opposed in 2/3 of the Mn–Mn pairs at 8.19 Å and 1/3 at 9.15 Å", "energy_meV_per_magnetic_atom": -0.2}, {"order": "spins opposed in none of the Mn–Mn pairs at 8.19 Å and all at 9.15 Å", "energy_meV_per_magnetic_atom": 0.0}, {"order": "parallel spins", "energy_meV_per_magnetic_atom": 0}]}, "structure": {"cell": {"a": 8.186, "c": 23.519}, "sites": [["Cs", "9d", 0.5, 0, 0.5], ["Na", "9e", 0.5, 0, 0], ["Mn", "3a", 0, 0, 0], ["Cl", "6c", 0, 0, 0.2694], ["Cl", "18h", 0.1526, 0.8474, 0.0604]], "relaxed_in": "r²SCAN+U+rVV10 (U = 1.7 eV on Mn)", "starting_structure": "a calculated one from the Alexandria database"}, "ground_state": {"method": "r²SCAN+U+rVV10", "program": "dft", "energy_above_hull_meV_per_atom": 77}, "notes_on_the_results": {"notes": ["By their coarse meshes of k-points, the list's energies can be several meV off.", "The magnetic order is undecided, since the lowest states are too close to rank with confidence. One of them has opposed spins and no net moment, and the values are for another. The spins lie 8.2 Å or more apart and hardly couple, so they would be paramagnetic at all but the lowest temperatures.", "No state is clearly lower than this one, of those found from four collinear starts. The list's distances and energies, per Mn, are from rougher runs with fewer k-points, on the structure relaxed from parallel spins. With the full k-points, and relaxed only where that promised a gain, the best other state lies 0.2 meV per Mn lower. That is so slight that parallel spins are shown by convention. The gap depends on the order: in r²SCAN+U+rVV10 and on the same k-points, another state, with opposed spins and no net moment, has a gap that is 0.11 eV wider."]}}